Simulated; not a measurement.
{"property": "adsorption energy", "adsorbate": "acetone", "adsorbate_name": "acetone", "adsorbate_formula": "C3H6O", "surface": "Ru(0001), with a full layer of H in fcc hollows", "series": ["Adsorption of aldehydes and ketones on Ru(0001), with a full layer of H in fcc hollows, changing the groups on the carbonyl", "Adsorption of acetone on Ru(0001), changing how the surface is ended"], "definition": "The energy of the slab with one adsorbate, less those of the relaxed clean slab and the free adsorbate, so that a negative one means binding. It has no zero-point, thermal or spin–orbit term.", "method": "Plane-wave PAW DFT, with a dipole correction and Gaussian smearing of 0.2 eV, extrapolated to none. r²SCAN+rVV10 relaxed the slabs at a cutoff of 570 eV with a shifted 2×2 mesh, and their energies are single points with a shifted 3×3 mesh. rev-vdW-DF2 and vdW-DF2 each relaxed the lowest structure and its references again, with no search of its own (so a looser form may be lower in it) and with the slab scaled to its own lattice, at 510 eV (570 for vdW-DF2). The free adsorbate is in a box, at Γ with 0.01 eV of smearing, relaxed from a conformer that the learned potential OrbMol chose. The DFT code's cutoffs are the middle of a smooth edge, and its single points have its search for lower electronic states. The slab's runs have no spin.", "slab": "The slab was cut from the bulk crystal, with 4 atomic layers. The lowest 2 are held at the bulk's places. Its cell has 64 Ru and 16 H, and one adsorbate on one side, which is 0.99 per nm².", "search": "The learned potential PET-MAD with D3 and another learned potential proposed poses from 240 starts and 48 further moves. DFT took a few steps in 10 trials, and went on to relax 5. The search was for the whole molecule, and didn't look for its reactions, whose products may lie much lower. Starts were put in contact, so a barrier may lie between the gas and a structure here.", "known_errors": "This sort of face wasn't checked against measurements. On others r²SCAN+rVV10 mostly bound small adsorbates too strongly, with mean errors of 23% for atoms, radicals and CO on bare metals, 31% for other molecules there and 41% on bare conducting compounds. Against the RPA on its own structures, on Cu, Ru, Mo and TiN, r²SCAN+rVV10 bound molecules more strongly by 0.42 eV on average (44%, in 38 cases), and atoms and radicals by 0.45 eV (12%, in 17). rev-vdW-DF2 did so by 21% and 13%. In 70 random cases, two searches that were at least as thorough as this one differed by over 0.05 eV in five (by up to 1.2 eV, or about 50%), and in a sixth only one of them found a minimum with the molecule whole. So a lower structure is missed in a few per cent or more. In 25 cases, 1.3 to 2 times the area moved the energy by 0.02 eV on average (1%), and 0.19 at most. On ten metallic faces two more held layers moved CO's and O's energies by 0.06 eV on average (2%), and by 0.13 at most.", "adsorption_energy_eV": {"r²SCAN+rVV10": -0.41, "rev-vdW-DF2": -0.34, "vdW-DF2": -0.34}, "agreement": "The 3 functionals agree on the sign. They span 0.07 eV, or 17% of r²SCAN+rVV10's value.", "lower_product_from_another_start": {"about": "So in r²SCAN+rVV10 the whole adsorbate is at best metastable. The barrier to this wasn't calculated and may be high, and other products may lie lower.", "binding": "It has become C3H7O (with H from the slab, bonded to the surface's Ru). Within the slab 3 Ru–H bonds opened.", "energy_from_the_same_zero_eV": {"r²SCAN+rVV10": -0.99, "rev-vdW-DF2": -0.82, "vdW-DF2": -0.7}}, "in_r²SCAN+rVV10": {"geometry": {"about": "A bond here is a distance within 0.4 Å of the sum of two covalent radii, or 0.3 Å with H.", "binding": "No atom of it is within bonding distance of the surface, and it has no ordinary hydrogen bond.", "pair_that_comes_nearest_to_a_bond_ang": {"adsorbate O to surface Ru": 3.35}, "height_of_its_lowest_O_over_the_outermost_Ru_ang": 3.35, "largest_move_in_the_slab_but_for_H_ang": {"Ru": 0.0}, "shortest_distance_to_its_periodic_images_ang": 6.51}, "parts_of_the_energy_eV": {"straining_the_slab": 0.0, "straining_the_adsorbate": 0.0, "joining_the_two_in_those_shapes": -0.41}, "rVV10's_term_within_the_whole_eV": -0.29, "bader_charges_e": {"net_on_the_adsorbate's_atoms": -0.02}, "dipole_of_the_free_adsorbate_debye": 3.07, "work_function_clean_and_covered_eV": [5.08, 4.65], "d_band_centre_of_the_clean_site_from_the_fermi_level_eV": {"Ru": -1.82}, "structure": {"about": "In Å, from the slab's nearest atom, with z along the outward normal.", "cell_ang": [[10.788, 0.0, 0.0], [-5.394, 9.343, 0.0], [0.0, 0.0, 28.0]], "adsorbate": ["C 1.72 0.46 2.93", "C 1.74 -1.03 2.69", "C 0.44 -1.76 2.92", "O 2.74 -1.60 2.32", "H 0.96 0.93 2.30", "H 1.44 0.67 3.96", "H 2.70 0.89 2.71", "H 0.13 -1.64 3.96", "H 0.55 -2.81 2.68", "H -0.35 -1.31 2.31"], "nearest_atoms_of_the_slab": ["H 0.00 0.00 0.00", "H -1.35 -2.34 0.00", "H 1.35 2.34 0.00", "H 4.06 -2.34 0.00", "H 1.33 -2.35 -0.01", "H 2.70 0.03 -0.01", "H 0.00 -4.67 0.00", "H 4.04 2.34 0.00", "Ru 2.69 -1.55 -1.03", "Ru 1.34 0.78 -1.03", "Ru 0.00 -1.55 -1.03", "H -2.70 0.00 0.01", "H -1.35 2.34 0.00", "H 2.69 -4.66 0.01", "H 5.39 0.00 0.01"]}}, "as_the_other_functionals_relaxed_it": {"rev-vdW-DF2": {"lattice_longer_by_percent": 0.5, "distance_from_its_O_to_Ru_ang": 3.49}, "vdW-DF2": {"lattice_longer_by_percent": 3.6, "distance_from_its_O_to_Ru_ang": 3.58}}, "orbital_levels_from_the_vacuum_eV": {"about": "An empty level within 1.2 eV of the vacuum is left out.", "r²SCAN+rVV10": {"free_adsorbate": {"highest_filled": -5.9, "lowest_empty": -1.28}}}, "runs_below": "They are those on the slab with its adsorbate, and any that ran out of memory. The references' had like inputs, and are left out with their warnings. The first steps were stopped after six on purpose, which the DFT code can call a failure.", "run_times": ["relaxations with a learned potential, and not DFT (90 atoms): 27 s on one shared H100.", "search for poses with the learned potential PET-MAD-S 1.6.0 and D3 (90 atoms): 606 s on 16 vCPUs (Intel Xeon).", "r²SCAN+rVV10 first steps from several poses in the DFT code, 3 runs (90 atoms): 610 to 3,374 s each on 8 vCPUs (AMD EPYC, Intel Xeon).", "r²SCAN+rVV10 relaxation, 5 runs (90 atoms): 87 to 623 s each on 8 vCPUs (AMD EPYC, Intel Xeon).", "r²SCAN+rVV10 single point, 3 runs (90 atoms): 306 to 406 s each on 8 vCPUs (AMD EPYC).", "rev-vdW-DF2 relaxation, 2 runs (90 atoms): 205 to 1,577 s each on 8 vCPUs (AMD EPYC, Intel Xeon).", "rev-vdW-DF2 single point, 2 runs (90 atoms): 238 to 401 s each on 8 vCPUs (Intel Xeon).", "vdW-DF2 relaxation, 2 runs (90 atoms): 463 to 499 s each on 8 vCPUs (AMD EPYC).", "vdW-DF2 single point, 2 runs (90 atoms): 107 to 216 s each on 8 vCPUs (AMD EPYC)."]}